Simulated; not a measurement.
{"formula": "Ir", "space_group": "Fm-3m", "property": "the bulk modulus, at the volume where the RPA's energy is least", "method": {"name": "the RPA on the bulk modulus, starting from the crystal as relaxed in r²SCAN", "program": "VASP 6.6.1; our DFT code", "by_quantity": ["bulk modulus: RPA"], "in_general": "Exact exchange plus correlation in the random-phase approximation (RPA), on r²SCAN's orbitals, at five volumes, without vibrations. The ground state's own method gives the curve's shape. Against measurements listed by Goldzak et al. (2022) and Levämäki et al. (2014), it missed on average by 2% for seven simple insulators, 4% for ten nonmagnetic transition metals and 7% for five soft metals. r²SCAN missed by 3, 8 and 6%. VASP gives the exchange and correlation energies, or our DFT code for a soft metal, and in a check the other repeats them. Our own scripts choose the cells, combine and extrapolate the runs, and fit the curve.", "caveats": ["The error is judged from the energies' scatter and their changes with the settings, and from the error of the volume, on which a modulus depends steeply. It leaves out the RPA's own error."]}, "notes": ["VASP calculated the energy by the RPA, with exact exchange, on r²SCAN's orbitals, at 11.63, 12.85, 14.20, 15.70 and 17.35 Å³ per atom.", "The error is judged from the energies' scatter and their changes with the settings, and from the error of the volume, on which a modulus depends steeply. It leaves out the RPA's own error. The calculations went as far as 512 k-points."], "structure": {"cell": {"a": 3.844}, "sites": [["Ir", "4a", 0, 0, 0]], "relaxed_in": "r²SCAN", "starting_structure": "a measured one from the Crystallography Open Database"}, "values": {"bulk_modulus_by_the_RPA_in_GPa": 360}, "notes_on_the_results": {"notes": ["Bulk modulus by the RPA: 360 ± 19 GPa, at zero pressure and without vibrations. That is at 14.33 Å³ per atom, where its energy is least.", "From the same cells r²SCAN gives 377 GPa, at its own 14.20 Å³ per atom. The two methods' own moduli differ by no more than the error, so this doesn't settle which is the larger.", "At those volumes the RPA's energy lies 869, 200, 0, 134 and 474 meV per atom above the lowest of them, and r²SCAN's figures are 818, 185, 0, 151 and 545.", "r²SCAN's curve is scaled and tilted to fit the RPA's energies, which scatter about it by 13.3 meV per atom. The symmetry is kept, so nothing here tests whether the crystal is stable."], "on_the_method": {"uncertainty_of_the_calculation": {"bulk modulus": "18 GPa"}}}, "run_times": {"this_calculation": ["Our DFT code, r²SCAN relaxation in a fixed cell, 5 runs (1 atom, 24×24×24 k-mesh, 1 step): 3 to 5 s each on 4 vCPUs, summing to 20 s."]}}